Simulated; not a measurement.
{"formula": "Mg2GaPN4", "space_group": "Pmn2_1", "property": "infrared spectrum", "method": {"name": "r²SCAN, from the harmonic vibrations at Γ and the Born charges", "program": "dft", "known_error": "In our tests of r²SCAN on 200 measured infrared and Raman lines of 41 crystals, half of the frequencies were within 1.6% and nine in ten within 7%, soft ones worst, but no intensity was compared with a measurement."}, "notes": ["By symmetry, the optical modes are 10A2, seen in Raman spectra alone; and 13A1 + 9B1 + 13B2, seen in both Raman and infrared spectra.", "Only a few kinds of bond are examined in naming a mode's motion, so it may also stretch others.", "The lines are at their harmonic, transverse frequencies. Stability away from Γ wasn't calculated. Intensities are areas, averaged over directions and for a mole of the formula as it's written. A relative one has the largest as 100, and is null where symmetry forbids the line. Brackets give the direction of the field that is absorbed. Only the main shares of the kinetic energy are given.", "The remaining notes are on the crystal's structure and ground state.", "The gap in r²SCAN is typically 20 to 30% too narrow, by our tests."], "values": {"infrared_active_lines": 35, "strongest_line_cm-1": 783, "its_intensity_km_per_mol": 1414, "total_intensity_km_per_mol": 7828, "highest_polar_longitudinal_frequency_cm-1": 1021, "lines": [{"frequency_cm-1": 156, "symmetry": "A2", "relative_intensity": null, "raman_active": true, "kinetic_energy": "Ga 73%"}, {"frequency_cm-1": 177, "symmetry": "A1 (∥ c)", "relative_intensity": 0, "raman_active": true, "kinetic_energy": "Ga 74%"}, {"frequency_cm-1": 192, "symmetry": "A2", "relative_intensity": null, "raman_active": true, "kinetic_energy": "Mg 69%, N 28%"}, {"frequency_cm-1": 200, "symmetry": "B2 (∥ b)", "relative_intensity": 0, "raman_active": true, "kinetic_energy": "Ga 85%"}, {"frequency_cm-1": 227, "symmetry": "B1 (∥ a)", "relative_intensity": 2, "raman_active": true, "kinetic_energy": "Ga 46%, Mg 38%, N 15%"}, {"frequency_cm-1": 253, "symmetry": "A2", "relative_intensity": null, "raman_active": true, "kinetic_energy": "Mg 87%"}, {"frequency_cm-1": 256, "symmetry": "A1 (∥ c)", "relative_intensity": 0, "raman_active": true, "kinetic_energy": "Mg 33%, N 26%, P 22%"}, {"frequency_cm-1": 282, "symmetry": "B2 (∥ b)", "relative_intensity": 0, "raman_active": true, "kinetic_energy": "Ga 32%, Mg 24%, N 22%"}, {"frequency_cm-1": 282, "symmetry": "A1 (∥ c)", "relative_intensity": 0, "raman_active": true, "kinetic_energy": "Ga 48%, Mg 32%"}, {"frequency_cm-1": 294, "symmetry": "B1 (∥ a)", "relative_intensity": 0, "raman_active": true, "kinetic_energy": "Mg 86%"}, {"frequency_cm-1": 297, "symmetry": "B2 (∥ b)", "relative_intensity": 0, "raman_active": true, "kinetic_energy": "Mg 45%, Ga 26%"}, {"frequency_cm-1": 324, "symmetry": "A2", "relative_intensity": null, "raman_active": true, "kinetic_energy": "Mg 63%, N 22%"}, {"frequency_cm-1": 325, "symmetry": "B1 (∥ a)", "relative_intensity": 0, "raman_active": true, "kinetic_energy": "Mg 93%"}, {"frequency_cm-1": 373, "symmetry": "A1 (∥ c)", "relative_intensity": 18, "raman_active": true, "kinetic_energy": "Mg 63%, P 18%"}, {"frequency_cm-1": 386, "symmetry": "A2", "relative_intensity": null, "raman_active": true, "kinetic_energy": "Mg 30%, P 28%, N 28%"}, {"frequency_cm-1": 393, "symmetry": "B2 (∥ b)", "relative_intensity": 0, "raman_active": true, "kinetic_energy": "Mg 76%, N 16%"}, {"frequency_cm-1": 394, "symmetry": "B1 (∥ a)", "relative_intensity": 37, "raman_active": true, "kinetic_energy": "N 38%, P 27%, Mg 19%", "motion": "stretches Ga–N"}, {"frequency_cm-1": 422, "symmetry": "A1 (∥ c)", "relative_intensity": 37, "raman_active": true, "kinetic_energy": "Mg 55%, N 27%"}, {"frequency_cm-1": 430, "symmetry": "B2 (∥ b)", "relative_intensity": 13, "raman_active": true, "kinetic_energy": "Mg 37%, N 34%, P 23%"}, {"frequency_cm-1": 458, "symmetry": "A1 (∥ c)", "relative_intensity": 0, "raman_active": true, "kinetic_energy": "Mg 52%, P 25%, N 21%", "motion": "stretches Mg–N"}, {"frequency_cm-1": 463, "symmetry": "A2", "relative_intensity": null, "raman_active": true, "kinetic_energy": "N 85%", "motion": "turns PN₄ groups"}, {"frequency_cm-1": 472, "symmetry": "B2 (∥ b)", "relative_intensity": 24, "raman_active": true, "kinetic_energy": "Mg 62%, N 18%, P 18%", "motion": "stretches Mg–N"}, {"frequency_cm-1": 482, "symmetry": "B1 (∥ a)", "relative_intensity": 0, "raman_active": true, "kinetic_energy": "N 98%", "motion": "turns PN₄ groups"}, {"frequency_cm-1": 504, "symmetry": "A2", "relative_intensity": null, "raman_active": true, "kinetic_energy": "N 79%, Mg 20%", "motion": "turns PN₄ groups"}, {"frequency_cm-1": 517, "symmetry": "B2 (∥ b)", "relative_intensity": 2, "raman_active": true, "kinetic_energy": "N 77%, Mg 16%", "motion": "turns PN₄ groups"}, {"frequency_cm-1": 522, "symmetry": "B1 (∥ a)", "relative_intensity": 3, "raman_active": true, "kinetic_energy": "N 79%, Mg 18%", "motion": "turns PN₄ groups"}, {"frequency_cm-1": 527, "symmetry": "A1 (∥ c)", "relative_intensity": 0, "raman_active": true, "kinetic_energy": "N 73%, Mg 21%", "motion": "turns PN₄ groups"}, {"frequency_cm-1": 573, "symmetry": "A2", "relative_intensity": null, "raman_active": true, "kinetic_energy": "N 84%, Mg 15%", "motion": "bends PN₄ groups"}, {"frequency_cm-1": 601, "symmetry": "A1 (∥ c)", "relative_intensity": 0, "raman_active": true, "kinetic_energy": "N 93%", "motion": "bends PN₄ groups"}, {"frequency_cm-1": 617, "symmetry": "B2 (∥ b)", "relative_intensity": 28, "raman_active": true, "kinetic_energy": "N 88%", "motion": "bends PN₄ groups"}, {"frequency_cm-1": 623, "symmetry": "B1 (∥ a)", "relative_intensity": 42, "raman_active": true, "kinetic_energy": "N 71%, P 19%", "motion": "bends PN₄ groups"}, {"frequency_cm-1": 636, "symmetry": "A1 (∥ c)", "relative_intensity": 52, "raman_active": true, "kinetic_energy": "N 69%, P 27%", "motion": "bends PN₄ groups"}, {"frequency_cm-1": 641, "symmetry": "B1 (∥ a)", "relative_intensity": 17, "raman_active": true, "kinetic_energy": "N 84%", "motion": "bends PN₄ groups"}, {"frequency_cm-1": 657, "symmetry": "B2 (∥ b)", "relative_intensity": 0, "raman_active": true, "kinetic_energy": "N 75%, P 21%", "motion": "bends PN₄ groups"}, {"frequency_cm-1": 695, "symmetry": "B2 (∥ b)", "relative_intensity": 17, "raman_active": true, "kinetic_energy": "N 88%", "motion": "bends PN₄ groups"}, {"frequency_cm-1": 703, "symmetry": "A2", "relative_intensity": null, "raman_active": true, "kinetic_energy": "N 86%", "motion": "bends PN₄ groups"}, {"frequency_cm-1": 705, "symmetry": "A1 (∥ c)", "relative_intensity": 1, "raman_active": true, "kinetic_energy": "N 85%", "motion": "bends PN₄ groups"}, {"frequency_cm-1": 783, "symmetry": "B1 (∥ a)", "relative_intensity": 100, "raman_active": true, "kinetic_energy": "N 70%, P 29%", "motion": "stretches P–N antisymmetrically"}, {"frequency_cm-1": 818, "symmetry": "A2", "relative_intensity": null, "raman_active": true, "kinetic_energy": "N 64%, P 36%", "motion": "stretches P–N antisymmetrically"}, {"frequency_cm-1": 839, "symmetry": "A1 (∥ c)", "relative_intensity": 4, "raman_active": true, "kinetic_energy": "N 76%, P 24%", "motion": "stretches P–N"}, {"frequency_cm-1": 869, "symmetry": "B2 (∥ b)", "relative_intensity": 20, "raman_active": true, "kinetic_energy": "N 83%", "motion": "stretches P–N"}, {"frequency_cm-1": 886, "symmetry": "A1 (∥ c)", "relative_intensity": 14, "raman_active": true, "kinetic_energy": "N 86%", "motion": "stretches P–N"}, {"frequency_cm-1": 913, "symmetry": "B2 (∥ b)", "relative_intensity": 36, "raman_active": true, "kinetic_energy": "N 70%, P 30%", "motion": "stretches P–N antisymmetrically"}, {"frequency_cm-1": 914, "symmetry": "A1 (∥ c)", "relative_intensity": 67, "raman_active": true, "kinetic_energy": "N 80%, P 19%", "motion": "stretches P–N antisymmetrically"}, {"frequency_cm-1": 934, "symmetry": "B2 (∥ b)", "relative_intensity": 16, "raman_active": true, "kinetic_energy": "N 80%, P 19%", "motion": "stretches P–N"}]}, "structure": {"cell": {"a": 6.144, "b": 5.633, "c": 5.075}, "sites": [["Mg", "4b", 0.2479, 0.171, 0], ["Ga", "2a", 0, 0.3542, 0.4933], ["P", "2a", 0, 0.6644, 0.9904], ["N", "2a", 0, 0.3924, 0.1112], ["N", "2a", 0, 0.6553, 0.667], ["N", "4b", 0.2226, 0.8126, 0.089]], "relaxed_in": "r²SCAN", "starting_structure": "a calculated one from the Alexandria database"}, "ground_state": {"method": "r²SCAN", "program": "dft", "energy_above_hull_meV_per_atom": 34, "magnetic_order": "none"}, "notes_on_the_results": {"notes": ["The Born charges, as means over directions and each element's atoms, are 1.96 for Mg, 2.69 for Ga, 3.34 for P and −2.48 for N. A line's dipole needn't follow from the mean Born charges, since their principal values run from 2.12 to 3.12 for Ga and from −3.44 to −1.92 for N."]}, "run_times": {"this_property": ["r²SCAN DFPT Γ-point phonons, permittivity and Born charges with their ground state (16 atoms, 54 k-points, further k-points of its own for the field's response): 47 s on 16 vCPUs (AMD EPYC)."]}}